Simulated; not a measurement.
{"formula": "Gd4Po3S4", "space_group": "C2/m", "property": "orbital make-up of the electronic states", "method": {"name": "r²SCAN+rVV10, with Löwdin's projections of the states", "program": "our DFT code", "known_error": "In our tests on 61 crystals, our DFT code and VASP agreed within 0.05 eV on a centre and 1 point on a share nine times in ten, but another choice of orbitals often changes a share by 10 to 60% of itself, and typically moves a centre by 0.1 eV, or by 0.3 for an early metal's d and 0.7 for a metal's p."}, "notes": ["Our DFT code projects the states on free atoms' orbitals, made orthogonal by Löwdin's method, and our own script averages over energy, so counts and shares are approximate.", "A shell's centre is the mean energy of the middle 80% of its filled states, over all its element's atoms, and its marks are the means around their 10% and 90% points. Its count includes its share of the bonds, so a formally empty shell has one too.", "r²SCAN puts Gd's filled 4f states about 3 eV too high, and its empty ones too low.", "Energies are from the valence-band top, and states are counted down to −12 eV, or −17 for Gd 5d, Po 6p and S 3p. A shell may have gaps between its marks, so its centre is a mean and needn't be a level. Weight in a distant band can pull a mark far out, and the centre too.", "The shares of the highest filled and the lowest empty state are means over any states that are degenerate with them. Those within 0.3 eV can differ, since a flatter band nearby can outweigh that state.", "The rest of the states lies in shells that aren't named, such as most elements' outer s, or in no orbital, as between the atoms. Most metals' empty p shells aren't projected on, so their neighbours' counts and shares take in part of that weight.", "The d shell of Gd is wide enough to take in part of the neighbours' states, so its weight in the filled states can be too high.", "These states are calculated without spin–orbit coupling, which would split Gd 4f and Po 6p.", "The remaining notes are on the crystal's structure and ground state.", "Nearly all the compounds of Po from which the hull is built are copies of like elements' compounds, so a missing competing phase is likelier than usual.", "Without spin–orbit coupling, the gap in r²SCAN+rVV10 of a compound of Pb, Bi or Po can be far wider than the real one, as it is in PbTe and Bi₂Te₃.", "With spin–orbit coupling a gap in r²SCAN+rVV10 is usually too narrow, so it needn't be nearer the real one than the gap without.", "r²SCAN+rVV10 can choose the wrong magnetic order, or give one to a crystal that really has none."], "caution": "The crystal's structure or ground state is in some doubt; see the notes after the results.", "structure": {"cell": {"a": 6.798, "b": 14.157, "c": 6.778, "beta": 101.98}, "sites": [["Gd", "8j", 0.2376, 0.3379, 0.7435], ["Po", "2a", 0, 0, 0], ["Po", "4i", 0.3591, 0, 0.643], ["S", "4g", 0, 0.2786, 0], ["S", "4h", 0, 0.2136, 0.5]], "relaxed_in": "r²SCAN+rVV10", "starting_structure": "a guess, made by putting other elements into another crystal's structure, with its cell estimated from like compounds, by learned potentials and a fit to DFT's volumes"}, "values": {"filled_shells": {"Gd 5d": {"electrons_per_atom": 1.8, "centre_eV": null, "lower_mark_eV": null, "upper_mark_eV": -0.9}, "Gd 4f": {"electrons_per_atom": 7.1, "centre_eV": -4.89, "lower_mark_eV": -4.9, "upper_mark_eV": -4.8}, "Po 6p": {"electrons_per_atom": 4.3, "centre_eV": -1.76, "lower_mark_eV": -3.6, "upper_mark_eV": -0.4}, "S 3p": {"electrons_per_atom": 4.7, "centre_eV": -2.62, "lower_mark_eV": -3.9, "upper_mark_eV": -1.2}}, "shares_within_0.3_eV_of_the_valence_band_top_percent": {"Po 6p": 78, "Gd 5d": 10, "S 3p": 8, "Gd 4f": 2, "the rest": 2}, "shares_within_0.3_eV_of_the_conduction_band_bottom_percent": {"Po 6p": 66, "Gd 5d": 17, "Gd 4f": 10, "S 3p": 1, "the rest": 7}, "shares_of_the_highest_filled_state_percent": {"Po 6p": 80, "Gd 5d": 9, "S 3p": 6, "Gd 4f": 2, "the rest": 3}, "shares_of_the_lowest_empty_state_percent": {"Po 6p": 68, "Gd 5d": 21, "Gd 4f": 3, "S 3p": 1, "the rest": 7}}, "ground_state": {"method": "r²SCAN+rVV10", "program": "our DFT code", "energy_above_hull_meV_per_atom": 0, "magnetic_order": "antiferromagnetic"}, "notes_on_the_results": {"notes": ["Part of Gd 5d lies far down, among the s bands, which pull its lower mark down to −11.5 eV, and can pull its centre too, which comes out at −3.43 eV, so neither is given as a value.", "The remaining notes are on the crystal's structure and ground state.", "In rougher runs, whose k-points may differ, another magnetic order lies only 1.3 meV per Gd above the one that is given, and has a gap in r²SCAN+rVV10 that is about 0.6 eV narrower."]}, "run_times": {"this_property": ["Our DFT code, r²SCAN+rVV10 single point with density of states (11 atoms, 4×4×4 k-mesh, 9×9×9 k-mesh for the density of states, spin-polarised): 3.5 min on 16 vCPUs (Intel Xeon)."]}}